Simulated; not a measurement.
{"formula": "BaNpS3", "space_group": "Pnma", "property": "relaxed structure and formation energy", "method": {"name": "r²SCAN+rVV10", "program": "dft", "known_error": "On compounds of Pa to Cm in our tests, with or without rVV10, it missed over 50 measured formation enthalpies by 0.07 to 0.08 eV per atom and 147 volumes by 2.2% on average."}, "notes": ["A learned potential took the relaxation's first steps, and DFT finished it. No distortion of lower symmetry was looked for, except any that an order of spins or orbitals brings, so the crystal may be unstable against one.", "The values with spin–orbit coupling rest on a further run, with no atom moved and the spins started along c. All the others leave it out. With Pa to Cm we haven't tested the coupling's effect on the formation energy against measurement, and it can differ much between functionals and between programs.", "The hull is built from a list of measured and predicted phases of these elements, in the same method. Most of those were relaxed by a learned potential and then loosely by DFT, which in a few left the potential's cell as it was.", "In our tests the cohesive energies of Th to Cm missed by up to 1 eV per atom.", "A label such as S1 counts that element's sites, in the structure's order.", "The formation energy is relative to bcc Ba, α-Np and orthorhombic S₈.", "Our list of phases has no other structure of this formula, so none was compared.", "A partly filled 5f shell has several states in r²SCAN, and a calculation can end in one that is up to 0.1 eV per atom above the lowest, with another gap and another ranking of the magnetic orders.", "The moments on neptunium are the spins alone, without the orbital moment, which opposes the spin and is usually as large or larger. The real moments on neptunium, and their order, may be quite different, or they may vanish.", "Neptunium has no stable isotope, so this crystal is radioactive.", "With spin–orbit coupling a gap in r²SCAN+rVV10 is usually too narrow, so it needn't be nearer the real one than the gap without.", "r²SCAN+rVV10 can choose the wrong magnetic order, or give one to a crystal that really has none."], "values": {"formation_energy_eV_per_atom": -2.157, "energy_above_hull_meV_per_atom": 0, "cohesive_energy_eV_per_atom": 5.43, "band_gap_eV": 0.8, "gap_is_direct": true, "least_direct_gap_eV": 0.8, "density_g_per_cm3": 5.65, "volume_Å3_per_atom": 27.68, "magnetic_order": "ferromagnetic", "kind_of_order_is_decided_in_this_method": true, "net_moment_μB_per_formula_unit": 3.0, "formation_energy_with_spin_orbit_eV_per_atom": -2.153, "band_gap_with_spin_orbit_eV": 0.65, "dimensions_of_bonding": 3, "is_polar": false, "nearest_neighbours_Å": {"Np–S": 2.66, "Ba–S": 3.15}, "neighbours": {"Ba": "8 S at 3.15 to 3.60 Å [1 more S at 4.16 Å]", "Np": "6 S (2 at 2.66, 2 at 2.67 and 2 at 2.68 Å) [NpS₆ octahedron]", "S1": "2 Np at 2.66 Å (152° apart) and 2 Ba at 3.15 and 3.22 Å", "S2": "2 Np at 2.67 and 2.68 Å (151° apart) and 3 Ba (1 at 3.17, 1 at 3.42 and 1 at 3.60 Å)"}, "lowest_mixture_of_other_formulas": [{"formula": "BaNp2S5", "space_group": "P2_1/c", "share_of_atoms": 0.686, "formation_energy_eV_per_atom": -2.062, "structure_is_by_analogy": true}, {"formula": "Ba4NpS6", "space_group": "R-3c", "share_of_atoms": 0.314, "formation_energy_eV_per_atom": -2.325, "structure_is_by_analogy": true}], "energy_above_that_mixture_meV_per_atom": -13}, "structure": {"cell": {"a": 7.437, "b": 10.329, "c": 7.206}, "sites": [["Ba", "4c", 0.0591, 0.25, 0.4841], ["Np", "4a", 0, 0, 0], ["S", "4c", 0.48, 0.25, 0.5869], ["S", "8d", 0.2038, 0.5458, 0.7024]], "relaxed_in": "r²SCAN+rVV10", "before_relaxation": {"source": "a guess, made by putting other elements into another crystal's structure, and relaxing or resizing it with learned potentials", "space_group": "Pnma", "cell": {"a": 7.484, "b": 10.361, "c": 7.25}, "sites": [["Ba", "4c", 0.0591, 0.25, 0.4835], ["Np", "4a", 0, 0, 0], ["S", "4c", 0.4769, 0.25, 0.5872], ["S", "8d", 0.2056, 0.5458, 0.7042]]}}, "notes_on_the_results": {"notes": ["Through its 8 S, Ba shares faces with 2 Np, edges with 4 Ba and 4 Np, and corners with 6 Ba and 2 Np. Through its 6 S, Np shares faces with 2 Ba, edges with 4 Ba, and corners with 2 Ba and 6 Np (Np–S–Np 151 to 152°).", "The relaxed crystal is itself among the listed phases, one built by analogy with a form of BaUS₃.", "The band gap is direct, at Γ. Both edges of the gap belong to the majority spin. r²SCAN puts the filled 5f levels of neptunium too high and the empty ones too low, so the real gap may be much wider than r²SCAN's."]}, "run_times": {"relaxation_and_ground_state": ["The learned potential PET-OMat, first guess at the structure, which DFT may not use (20 atoms): 14 s on 4 vCPUs (AMD EPYC).", "r²SCAN+rVV10 single point, 26 runs (spin-polarised): from 46 s (20 atoms, 24 k-points, light settings) to 6.6 min (40 atoms, 40 k-points) on 16 vCPUs, summing to 69 min.", "r²SCAN+rVV10 single point (20 atoms, 24 k-points, light settings): 96 s on 4 vCPUs (AMD EPYC).", "r²SCAN+rVV10 relaxation (20 atoms, 36 k-points, spin-polarised, 6 steps): 3.6 min on 16 vCPUs (AMD EPYC).", "r²SCAN+rVV10 single point with band energies, 3 runs (20 atoms, spin-polarised): from 2.8 min (24 k-points, bands at 15 k-points) to 5.7 min (80 k-points, bands at 71 k-points) on 16 vCPUs (AMD EPYC), summing to 13 min.", "r²SCAN+rVV10+SOC single point with band energies, 2 runs (20 atoms, 24 k-points): 16 min (bands at 15 k-points) and 24 min (with a search for the band edges over many further k-points) on 16 vCPUs (AMD EPYC).", "Together these used 34 vCPU-hours."]}}